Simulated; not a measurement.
{"formula": "K4Mo3O7(O2)4·2H2O", "space_group": "P-1", "property": "orbital make-up of the electronic states", "method": {"name": "r²SCAN, with Löwdin's projections of the states", "program": "our DFT code", "known_error": "In our tests on 61 crystals, our DFT code and VASP agreed within 0.05 eV on a centre and 1 point on a share nine times in ten, but another choice of orbitals often changes a share by 10 to 60% of itself, and typically moves a centre by 0.1 eV, or by 0.3 for an early metal's d and 0.7 for a metal's p."}, "notes": ["Our DFT code projects the states on free atoms' orbitals, made orthogonal by Löwdin's method, and our own script averages over energy, so counts and shares are approximate.", "A shell's centre is the mean energy of the middle 80% of its filled states, over all its element's atoms, and its marks are the means around their 10% and 90% points. Its count includes its share of the bonds, so a formally empty shell has one too.", "What a shell has below the lowest energy that is counted, as in the 2s bands of N, O and F, is left out, so its count can be short.", "Energies are from the valence-band top, and states are counted down to −12 eV, or −17 for K 3p. A shell may have gaps between its marks, so its centre is a mean and needn't be a level. Weight in a distant band can pull a mark far out, and the centre too.", "The shares of the highest filled and the lowest empty state are means over any states that are degenerate with them. Those within 0.3 eV can differ, since a flatter band nearby can outweigh that state.", "The rest of the states lies in shells that aren't named, such as most elements' outer s, or in no orbital, as between the atoms. Most metals' empty p shells aren't projected on, so their neighbours' counts and shares take in part of that weight.", "The remaining notes are on the crystal's structure and ground state.", "The gap in r²SCAN is typically 20 to 30% too narrow, by our tests."], "caution": "The crystal's structure or ground state is in some doubt; see the notes after the results.", "values": {"filled_shells": {"K 3p": {"electrons_per_atom": 6.0, "centre_eV": -11.93, "lower_mark_eV": -12.2, "upper_mark_eV": -11.6}, "Mo 4d": {"electrons_per_atom": 3.3, "centre_eV": -4.51, "lower_mark_eV": -6.1, "upper_mark_eV": -2.7}, "O 2p": {"electrons_per_atom": 4.6, "centre_eV": -3.41, "lower_mark_eV": -6.2, "upper_mark_eV": -0.8}, "H 1s": {"electrons_per_atom": 0.3, "centre_eV": -7.44, "lower_mark_eV": -8.1, "upper_mark_eV": -4.9}}, "shares_within_0.3_eV_of_the_valence_band_top_percent": {"O 2p": 98, "Mo 4d": 1, "the rest": 1}, "shares_within_0.3_eV_of_the_conduction_band_bottom_percent": {"Mo 4d": 59, "O 2p": 35, "the rest": 5}, "shares_of_the_highest_filled_state_percent": {"O 2p": 98, "Mo 4d": 1, "the rest": 1}, "shares_of_the_lowest_empty_state_percent": {"Mo 4d": 58, "O 2p": 33, "the rest": 9}}, "structure": {"cell": {"a": 8.436, "b": 8.391, "c": 12.172, "alpha": 103.25, "beta": 104.82, "gamma": 102.63}, "sites": [["K", "2i", 0.0674, 0.3042, 0.4155], ["K", "2i", 0.2706, 0.4488, 0.036], ["K", "2i", 0.3326, 0.9871, 0.0893], ["K", "2i", 0.4294, 0.7616, 0.5216], ["Mo", "2i", 0.0835, 0.811, 0.2761], ["Mo", "2i", 0.2675, 0.5833, 0.7695], ["Mo", "2i", 0.3051, 0.1404, 0.7392], ["O", "2i", 0.0222, 0.8101, 0.1067], ["O", "2i", 0.059, 0.0433, 0.6961], ["O", "2i", 0.0821, 0.757, 0.4236], ["O", "2i", 0.0915, 0.6705, 0.1262], ["O", "2i", 0.104, 0.1931, 0.1274], ["O", "2i", 0.1243, 0.6281, 0.3429], ["O", "2i", 0.1699, 0.7215, 0.8408], ["O", "2i", 0.1995, 0.3714, 0.7902], ["O", "2i", 0.2158, 0.57, 0.6185], ["O", "2i", 0.2726, 0.1965, 0.5885], ["O", "2i", 0.2815, 0.956, 0.3269], ["O", "2i", 0.3243, 0.1541, 0.9072], ["O", "2i", 0.3656, 0.9604, 0.7044], ["O", "2i", 0.3612, 0.3914, 0.3519], ["O", "2i", 0.4407, 0.2935, 0.6753], ["O", "2i", 0.4786, 0.2565, 0.896], ["O", "2i", 0.4894, 0.6678, 0.8363], ["H", "2i", -0.0057, 0.7783, 0.8516], ["H", "2i", 0.0658, 0.1733, 0.0416], ["H", "2i", 0.2937, 0.3197, 0.2709], ["H", "2i", 0.4478, 0.4744, 0.3382]], "relaxed_in": "r²SCAN", "starting_structure": "a calculated one from the Materials Project"}, "ground_state": {"method": "r²SCAN", "program": "our DFT code", "energy_above_hull_meV_per_atom": 105, "magnetic_order": "none"}, "notes_on_the_results": {"notes": ["The highest energy at which K 3p holds most of the states is −11.55 eV, and the next band begins 3.45 eV above that.", "The remaining notes are on the crystal's structure and ground state.", "The crystal's relaxation moved far from the starting structure."]}, "run_times": {"this_property": ["Our DFT code, r²SCAN single point with density of states (56 atoms, 48 k-points, 245-point k-mesh for the density of states): 9.5 min on 16 vCPUs (Intel Xeon)."]}}